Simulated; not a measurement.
{"formula": "YB6", "space_group": "Pm-3m", "property": "the elastic constants, and the bulk, shear and Young's moduli", "method": {"name": "small strains, starting from the crystal as relaxed in PBE", "program": "our DFT code", "run_in": "PBE", "as_run": ["Our DFT code strained the relaxed crystal, in PBE."], "in_general": "The cell is strained slightly along each independent direction, its atoms are relaxed, and the elastic constants are read from the stresses, in the ground state's own method and magnetic order. The moduli are Hill's means for a dense polycrystal at 0 K. They say how a perfect crystal gives at first, and nothing of when it yields or breaks. Our DFT code, VASP or ABINIT gives the forces and stresses, and our own scripts fit the constants to them. Outside our DFT code they also relax the atoms, and they correct VASP's stress for its cutoff."}, "notes": ["Our DFT code strained the relaxed crystal, in PBE."], "caution": "Some of these results are doubtful; see the notes after them.", "structure": {"cell": {"a": 4.098}, "sites": [["Y", "1a", 0, 0, 0], ["B", "6f", 0.1989, 0.5, 0.5]], "relaxed_in": "PBE", "starting_structure": "a calculated one from the Materials Project"}, "values": {"bulk_modulus_in_GPa": 173, "shear_modulus_in_GPa": 78, "Young's_modulus_in_GPa": 203}, "notes_on_the_results": {"notes": ["Elastic constants in GPa (atoms relaxed under strains of about 2%): C₁₁ = 458, C₁₂ = 30.5, C₄₄ = 33.3.", "A polycrystal, by Hill's mean: bulk modulus 173 GPa, shear modulus 77.9 GPa, Young's modulus 203 GPa, Poisson's ratio 0.30. The crystal is so anisotropic that the mean is only a rough guide, since Reuss's and Voigt's bounds put the shear modulus between 50.3 and 105 GPa."]}, "run_times": {"this_calculation": ["Our DFT code, PBE relaxation in a fixed cell for the elastic constants, 2 runs (7 atoms, 17×17×17 k-mesh, 5 steps): 10 to 32 s each on 16 vCPUs."]}}